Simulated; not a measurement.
{"formula": "Ti2V2Ga", "space_group": "C2/m", "property": "magnetic ordering temperature, exchange couplings and magnons", "method": {"name": "r²SCAN linear response, with a classical Monte Carlo", "program": "The DFT code and UppASD 6.0.2"}, "notes": ["The spins are turned slightly, with all the electrons free to relax, and the energy is mapped on E = −Σ J e·e over pairs of unit vectors, so a positive J favours parallel spins.", "The response is on a k-mesh of 576 points, with 112 empty bands and a smearing of 0.1 eV.", "The model leaves out anisotropy, which can hold a collinear order against a small gain.", "The Curie–Weiss temperature is much rougher than an ordering temperature, and can have the wrong sign where couplings compete.", "A coupling's neighbours are the number of such pairs that an atom of its first site has, on average.", "The remaining notes are on the crystal's structure and ground state.", "r²SCAN can give a metal moments that are too large, or that the real one lacks, and can choose the wrong order."], "caution": "Some of these results are doubtful; see the notes after them.", "structure": {"cell": {"a": 13.072, "b": 4.194, "c": 2.807, "beta": 93.21}, "sites": [["Ti", "4i", 0.3926, 0, 0.5399], ["V", "4i", 0.2062, 0, 0.8479], ["Ga", "2a", 0, 0, 0]], "relaxed_in": "r²SCAN", "starting_structure": "a calculated one from the Alexandria database"}, "values": {"neel_temperature_K": null, "mean_field_temperature_K": null, "curie_weiss_temperature_K": -762, "model_keeps_the_order": false, "magnon_bandwidth_meV": null, "mean_spins_with_what_they_induce_μB": {"V": 0.77}, "chief_couplings": [{"pair": "V–V", "distance_Å": 2.52, "neighbours": 2, "spins": "opposed", "J_meV": -66.1}, {"pair": "V–V", "distance_Å": 2.81, "neighbours": 2, "spins": "opposed", "J_meV": -29.9}, {"pair": "V–V", "distance_Å": 3.13, "neighbours": 2, "spins": "parallel", "J_meV": -27.3}, {"pair": "V–V", "distance_Å": 4.19, "neighbours": 2, "spins": "parallel", "J_meV": 6.9}, {"pair": "V–V", "distance_Å": 4.32, "neighbours": 2, "spins": "parallel", "J_meV": 12.9}, {"pair": "V–V", "distance_Å": 5.05, "neighbours": 4, "spins": "opposed", "J_meV": 3.4}, {"pair": "V–V", "distance_Å": 5.5, "neighbours": 1, "spins": "opposed", "J_meV": -9.2}, {"pair": "V–V", "distance_Å": 7.55, "neighbours": 4, "spins": "opposed", "J_meV": 3.0}]}, "ground_state": {"method": "r²SCAN", "program": "dft", "energy_above_hull_meV_per_atom": 89, "magnetic_order": "antiferromagnetic"}, "notes_on_the_results": {"notes": ["With all its spins parallel, the crystal lies 54 meV per spin above this order in r²SCAN, which is far less than in the model. So its spins don't follow the model, and none of these values can be relied on.", "In this calculation it is a metal. The moment on Ti (0.61 μB) counts as induced, and not as a spin.", "All of one atom's couplings add up to: V +194 meV. In such a sum each counts as positive where it favours this order. The model fades them out between 7 and 14 Å, and each sum is of the faded ones, though the chief couplings are given whole. In the model, parallel spins lie 196 meV per spin above this order, with the structure held.", "Cooled in UppASD, the model ends in a spiral or canted state, 9.8 meV per spin below this order. That gain is 9.2% of the cooled state's energy. In that state the V–V pairs at 2.81 Å that are opposed in this order have a mean cosine of −0.38, and the V–V pairs at 3.13 Å that are parallel in this order have a mean cosine of −0.30.", "In a classical Monte Carlo (UppASD) the cooled state orders at 470 K, against 823 K in mean field. Since that state isn't the collinear order that was calculated, neither of its temperatures is given as a value. Couplings from small turns may not hold so far from the calculated order, so they suggest only that turning some spins would lower it. Moments this small change their size as they turn, which the model leaves out, so the temperatures may be wrong by a factor of two or more."]}, "run_times": {"this_property": ["r²SCAN single point (10 atoms, 120 k-points, spin-polarised, light settings): 13 s on 4 vCPUs (Intel Xeon).", "r²SCAN single point with exchange couplings (10 atoms, 576 k-points, spin-polarised): 2.1 h on 16 vCPUs (Intel Xeon).", "UppASD, classical Heisenberg Monte Carlo temperature scan with the model's ground state (4 spins and 590 couplings per cell, supercells of some thousands of spins): 56 s on 16 vCPUs (AMD EPYC).", "Together these used 34 vCPU-hours."]}}